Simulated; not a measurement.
{"formula": "K3Ca3IO8", "space_group": "R-3m", "property": "refractive index and optical absorption", "method": {"name": "r²SCAN by independent particles, moved to HSE06's gap, without excitons, local fields, phonons or spin–orbit coupling", "program": "dft", "known_error": "In our tests on 54 crystals with direct gaps over 1.2 eV, it missed the refractive index measured below the gap by 3% on average, while Abbe numbers were about a quarter too high, and absorption near the edge was often only half the measured."}, "notes": ["If p, d or f levels of I form a band edge, spin–orbit coupling mixes them, which can brighten a weak or forbidden transition, though not one that parity forbids, and can shrink the spread between polarisations.", "The onsets share the error of HSE06's gap. In our tests on 150 semiconductors to which it gave 1 to 4 eV, HSE06 missed the measured gap by 0.3 eV on average, and was up to about 1 eV too narrow in ionic ones.", "The remaining notes are on the crystal's structure and ground state.", "The gap in r²SCAN is typically 20 to 30% too narrow, by our tests."], "caution": "Some of these results are doubtful; see the notes after them.", "structure": {"cell": {"a": 6.859, "c": 18.581}, "sites": [["K", "9d", 0.5, 0, 0.5], ["Ca", "9e", 0.5, 0, 0], ["I", "3a", 0, 0, 0], ["O", "6c", 0, 0, 0.273], ["O", "18h", 0.1323, 0.8677, 0.0576]], "relaxed_in": "r²SCAN", "starting_structure": "a calculated one from the Alexandria database"}, "values": {"refractive_index_at_long_wavelengths": 1.69, "electronic_permittivity": 2.85, "refractive_index_at_589_nm": 1.73, "refractive_index_at_589_nm_by_polarisation": {"across c": 1.73, "along c": 1.71}, "birefringence_at_long_wavelengths": 0.024, "birefringence_at_589_nm": 0.024, "abbe_number": null, "onset_of_direct_absorption_at_1_per_μm_eV": 2.56, "onset_above_band_gap_eV": 0.27, "onset_of_direct_absorption_at_10_per_μm_eV": 5.71, "direct_absorption_at_589_nm_per_μm": 0, "efficiency_of_an_ideal_solar_cell_0.5_μm_thick_by_direct_absorption_percent": 9.4}, "ground_state": {"method": "r²SCAN", "program": "dft", "energy_above_hull_meV_per_atom": 41, "magnetic_order": "none"}, "notes_on_the_results": {"notes": ["Every transition is moved up by 1.05 eV, which makes the least direct gap 2.29 eV, as in HSE06. That is also its band gap.", "The transition across r²SCAN's least direct gap, at Γ, is weak: its Kane energy 2|p|²/m is 0.12 eV, as a mean over polarisations (0.18 across c and 0.00 along c). That is summed over the 2 transitions within about 0.03 eV of the lowest. The first transition at that point whose mean Kane energy is 1 eV or more lies 2.40 eV higher.", "Some polarisation reaches 1 per μm at 2.53 eV, but from 4.11 to 4.39 eV none does, and only at 4.50 eV do they all. By axis, it is first reached at 4.39 eV across c and 2.53 eV along c. In between, the strongest absorption falls back to 0.70 per μm, at 4.22 eV.", "Up to 9 eV, the mean ε₂, smoothed by 0.1 eV, has a peak of 1.9 at 8.2 eV.", "The mean index rises by 0.0291 from 656 to 486 nm, for an Abbe number of 25.0, which doesn't count, since the crystal absorbs at or near those wavelengths.", "Sunlight (AM1.5G) offers 9.1 mA/cm² above the band gap of 2.29 eV, of which a film 500 nm thick on a mirror, with no reflection at its front, absorbs 5.1. With only the radiative loss of a perfect absorber with that gap, a film's efficiency would be 9.4%.", "A weaker band lies below the main absorption, and the onset at 1 per μm may be either's."]}, "run_times": {"this_property": ["HSE06 single point (15 atoms, 4×4×4 k-mesh): 22 s on 16 vCPUs (Intel Xeon).", "r²SCAN single point with independent-particle optics (15 atoms, 4×4×4 k-mesh, 128 bands, k·p interpolation between the k-points): 60 s on 4 vCPUs (Intel Xeon).", "r²SCAN single point with independent-particle optics (15 atoms, 4×4×4 k-mesh, 1 k-point for the optics, 36 empty bands): 20 s on 4 vCPUs (Intel Xeon).", "Together these used 11 vCPU-minutes."]}}